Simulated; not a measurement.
{"formula": "Cd4ZnO5", "space_group": "I4", "property": "band gap under pressure", "method": {"name": "r²SCAN, from cells of slightly less and more volume with the shape and atoms relaxed, at 0 K", "program": "dft", "known_error": "In our tests of r²SCAN on nine mostly stiff crystals without moments, the gap's dE/d ln V was on average 1.0 eV from the measured one and its dE/dP 7 meV per GPa, though a soft crystal's error per GPa can be many times that."}, "notes": ["The remaining notes are on the crystal's structure and ground state.", "The gap of an oxide of Zn, Cd, In or tetravalent Sn in r²SCAN is often half the real one."], "caution": "Some of these results are doubtful; see the notes after them.", "structure": {"cell": {"a": 7.285, "c": 4.677}, "sites": [["Cd", "8c", 0.0985, 0.2977, 0], ["Zn", "2a", 0, 0, 0.4823], ["O", "2a", 0, 0, 0.0239], ["O", "8c", 0.0885, 0.2823, 0.5037]], "relaxed_in": "r²SCAN", "starting_structure": "a calculated one from the Alexandria database"}, "values": {"gap_slope_with_pressure_meV_per_GPa": 18.2, "gap_slope_with_log_volume_eV": -2.62, "least_direct_gap_slope_with_log_volume_eV": null, "hydrostatic_bulk_modulus_GPa": 144}, "ground_state": {"method": "r²SCAN", "program": "dft", "energy_above_hull_meV_per_atom": 51, "band_gap_eV": 0.21, "magnetic_order": "none"}, "notes_on_the_results": {"notes": ["With 1% less and more volume (steps of 0.01 in ln V), and the shape and atoms relaxed, the pressure changes by +1.48 and −1.40 GPa, which is a bulk modulus of 144 GPa. Each 1% of volume changes a by 0.25% and c by 0.51%.", "The r²SCAN gap changes by +26 meV when squeezed and by −26 meV when stretched, so dE/d ln V is −2.62 eV and dE/dP is 18.2 meV per GPa.", "The least direct gap changes by +40 meV when squeezed and by −64 meV when stretched. Those make no single slope. The squeezed side alone gives a dE/d ln V of −4.01 eV and the stretched side −6.45, and neither counts as a result."]}, "run_times": {"this_property": ["r²SCAN relaxation in a fixed cell, 5 runs (10 atoms, 320 k-points): from 7 s (3 steps) to 12 s (4 steps) on 16 vCPUs (AMD EPYC), summing to 51 s.", "r²SCAN single point with band energies, 2 runs (10 atoms, 180 k-points, bands at 192 k-points): 12 to 15 s each on 16 vCPUs (AMD EPYC).", "r²SCAN single point with band energies (10 atoms, 180 k-points, bands at 126 k-points): 24 s on 4 vCPUs (AMD EPYC).", "Together these used 22 vCPU-minutes."]}}